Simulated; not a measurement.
{"formula": "Mn2NiCuSb2", "space_group": "R3m", "property": "relaxed structure and formation energy", "method": {"name": "r²SCAN", "program": "dft", "known_error": "On magnetic metals in our tests, it missed measured formation enthalpies by 0.08 eV per atom and volumes by 2% on average. Its competing phases and elements may have used any of our builds. Put on one zero, their energies agreed within 0.13 meV per atom in nine of ten, but about one magnetic run in fifty ended in another state."}, "notes": ["A learned potential took the relaxation's first steps, and DFT finished it. No distortion of lower symmetry was looked for, except any that an order of spins or orbitals brings, so the crystal may be unstable against one.", "The values with spin–orbit coupling rest on a further run, with no atom moved and the spins started along c. All the others leave it out.", "The hull is built from a list of measured and predicted phases of these elements, in the same method. Most of those were relaxed by a learned potential and then loosely by DFT, which in a few left the potential's cell as it was.", "In our tests the cohesive energies of 22 transition metals missed by 0.4 eV per atom on average, and a compound carries its elements' errors in proportion.", "The states at the Fermi level are averaged over about 0.1 eV.", "A label such as Mn1 counts that element's sites, in the structure's order.", "Our list of phases has no other structure of this formula, so none was compared.", "The relaxed crystal is itself among the listed phases, one from the Materials Project.", "r²SCAN can give a metal moments that are too large, or that the real one lacks, and can choose the wrong order.", "r²SCAN's large moments on Mn made several metals' volumes over 5% too large in our tests."], "values": {"formation_energy_eV_per_atom": -0.266, "energy_above_hull_meV_per_atom": 2, "cohesive_energy_eV_per_atom": 3.62, "band_gap_eV": 0.0, "states_at_fermi_level_per_eV_per_atom": 0.17, "unenhanced_sommerfeld_coefficient_mJ_per_K2_per_mol_of_atoms": 0.39, "density_g_per_cm3": 7.34, "volume_Å3_per_atom": 17.92, "magnetic_order": "ferromagnetic", "kind_of_order_is_decided_in_this_method": true, "net_moment_μB_per_formula_unit": 9.0, "formation_energy_with_spin_orbit_eV_per_atom": -0.262, "band_gap_with_spin_orbit_eV": 0.0, "states_at_fermi_level_with_spin_orbit_per_eV_per_atom": 0.18, "dimensions_of_bonding": 3, "is_polar": true, "nearest_neighbours_Å": {"Mn–Ni": 2.52, "Ni–Sb": 2.56, "Mn–Cu": 2.61}, "neighbours": {"Mn1": "1 Ni at 2.52 Å, 3 Cu at 2.61 Å and 6 Sb (3 at 2.99 and 3 at 3.06 Å)", "Mn2": "3 Ni at 2.58 Å, 1 Cu at 2.66 Å and 6 Sb (3 at 2.94 and 3 at 3.00 Å)", "Ni": "4 Mn (1 at 2.52 and 3 at 2.58 Å) and 4 Sb (1 at 2.56 and 3 at 2.57 Å)", "Cu": "4 Mn (3 at 2.61 and 1 at 2.66 Å) and 4 Sb (3 at 2.61 and 1 at 2.64 Å)", "Sb1": "1 Ni at 2.56 Å, 3 Cu at 2.61 Å and 6 Mn (3 at 3.00 and 3 at 3.06 Å)", "Sb2": "3 Ni at 2.57 Å, 1 Cu at 2.64 Å and 6 Mn (3 at 2.94 and 3 at 2.99 Å)"}, "lowest_mixture_of_other_formulas": [{"formula": "MnNiSb", "space_group": "F-43m", "share_of_atoms": 0.5, "formation_energy_eV_per_atom": -0.38, "structure_is_from": "the Materials Project"}, {"formula": "MnSb", "space_group": "P6_3/mmc", "share_of_atoms": 0.333, "formation_energy_eV_per_atom": -0.235, "structure_is_from": "the Materials Project"}, {"formula": "Cu", "share_of_atoms": 0.167}], "energy_above_that_mixture_meV_per_atom": 2}, "structure": {"cell": {"a": 4.235, "c": 20.768}, "sites": [["Mn", "3a", 0, 0, 0], ["Mn", "3a", 0, 0, 0.4942], ["Ni", "3a", 0, 0, 0.1215], ["Cu", "3a", 0, 0, 0.6224], ["Sb", "3a", 0, 0, 0.2446], ["Sb", "3a", 0, 0, 0.7493]], "relaxed_in": "r²SCAN", "before_relaxation": {"source": "a calculated one from the Materials Project", "space_group": "R3m", "cell": {"a": 4.251, "c": 20.798}, "sites": [["Mn", "3a", 0, 0, 0], ["Mn", "3a", 0, 0, 0.4948], ["Ni", "3a", 0, 0, 0.1217], ["Cu", "3a", 0, 0, 0.6227], ["Sb", "3a", 0, 0, 0.2448], ["Sb", "3a", 0, 0, 0.75]]}}, "notes_on_the_results": {"notes": ["The formation energy is relative to antiferromagnetic δ-Mn (lower in r²SCAN than its usual form), ferromagnetic fcc Ni, fcc Cu and rhombohedral Sb."]}, "run_times": {"relaxation_and_ground_state": ["The learned potential PET-OMat, first guess at the structure, which DFT may not use (6 atoms): 7 s on 4 vCPUs (Intel Xeon).", "r²SCAN single point, 11 runs (spin-polarised): from 10 s (6 atoms, 108 k-points) to 2.4 min (12 atoms, 384 k-points) on 4 vCPUs, summing to 7.8 min.", "r²SCAN single point, 5 runs (spin-polarised, light settings): from 11 s (12 atoms, 256 k-points) to 60 s (24 atoms, 200 k-points) on 16 vCPUs (AMD EPYC), summing to 2.1 min.", "r²SCAN single point (24 atoms, 150 k-points, spin-polarised, light settings): 5 s on one H100 GPU.", "r²SCAN relaxation (6 atoms, 392 k-points, spin-polarised, 4 steps): 36 s on 4 vCPUs (Intel Xeon Platinum 8488C).", "r²SCAN relaxation (12 atoms, 200 k-points, spin-polarised, 5 steps): 20 s on 16 vCPUs (AMD EPYC).", "r²SCAN single point with band energies, 2 runs (6 atoms, 864 k-points, spin-polarised): 11 s (bands at 15 k-points) and 21 s (bands at 213 k-points) on 16 vCPUs (AMD EPYC).", "r²SCAN single point with band energies, 2 runs (6 atoms, 864 k-points, spin-polarised): 43 s (bands at 25 k-points) and 49 s (bands at 15 k-points) on 4 vCPUs (Intel Xeon 6975P-C).", "r²SCAN single point with density of states (6 atoms, 196 k-points, 1,568-point k-mesh for the density of states, spin-polarised): 38 s on 4 vCPUs (AMD EPYC).", "r²SCAN+SOC single point with density of states (6 atoms, 196 k-points, 1,568-point k-mesh for the density of states): 1.8 min on 4 vCPUs (Intel Xeon 6975P-C).", "Together these used 99 vCPU-minutes and 5 s of an H100."]}}